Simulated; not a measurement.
{"material": "Si₀.₉₆₈₇₅Sn₀.₀₃₁₂₅/Si₀.₇₈₁₂₅Ge₀.₁₈₇₅Sn₀.₀₃₁₂₅ on Si₀.₇₅Ge₀.₂₅(001)", "family": "junctions of silicon, germanium and tin", "design": {"substrate": "Si0.75Ge0.25", "face": "001", "first": "Si0.96875Sn0.03125", "second": "Si0.78125Ge0.1875Sn0.03125"}, "junction": "Si₀.₉₆₈₇₅Sn₀.₀₃₁₂₅/Si₀.₇₈₁₂₅Ge₀.₁₈₇₅Sn₀.₀₃₁₂₅ on Si₀.₇₅Ge₀.₂₅(001)", "substrate": "Si0.75Ge0.25", "face": "001", "method": "VASP. Each layer is strained to the substrate's lattice and relaxed in r²SCAN+rVV10. Its band edges are HSE06's, plus the shift that spin–orbit coupling gives the valence edge in r²SCAN. A superlattice of the two, relaxed in r²SCAN, lines them up. An alloy's conduction edge is the centre of its lowest unfolded valley. Its valence edge comes from the centre of its cell's three top levels, split again by the standard three-band formula, with its parents' calculated splitting under this strain and the cell's own strength of spin–orbit coupling.", "check_against_measurements": {"summary": "Against 19 measured junctions on (001), the barrier for holes missed by 0.10 eV on average, which passed narrowly. Most were measured by only one laboratory each, 17 have pure silicon as one side, and only three differ in tin, by up to 10%. The four barriers for electrons all join silicon to alloys with at most 35% germanium, so those in germanium-rich or tin alloys are unchecked, as are junctions of germanium with its tin alloys, the (110) face and the gaps.", "properties": {"barrier for holes": {"bar": "met", "least_change_taken_as_resolved": "0.2 eV"}, "barrier for electrons": {"bar": "missed, with only four measured junctions against the six needed, though those were 0.05 eV off on average", "least_change_taken_as_resolved": "0.2 eV"}}}, "limits": "The atoms are at rest and the interfaces abrupt. Each layer is taken as coherent and uniform, whether or not it could be grown so. This method's gaps are mostly too small, by up to about 0.3 eV in cubic III–V compounds, 0.5 in cubic II–VI ones and 0.9 in ZnO, so it can close a narrow gap that is really open. Against the centre of the top levels in cells of 256 atoms, in r²SCAN without spin–orbit coupling, an alloy's valence edge was mostly within 0.04 eV, but up to 0.12 too low in alloys of very unlike anions, whose highest, partly localised level lay up to 0.18 above it. The small cell also mixes the valleys, so the conduction edge can lie 0.3 eV above the cell's lowest level, and is then uncertain by about 0.1.", "definition": "A barrier is the step in energy that a carrier meets in passing from the first layer into the second, as the mean of the superlattice's two interfaces. For electrons it is the second layer's conduction edge less the first's, and for holes the first layer's valence edge less the second's.", "barriers_eV": {"HSE06": {"electrons": 0.133, "holes": -0.12}, "HSE06 with spin–orbit coupling": {"electrons": 0.133, "holes": -0.151}}, "alignment_as_calculated": "of type II, with electrons in the first layer and holes in the second, whose edges lie 0.83 eV apart, though its smaller barrier is near enough to zero for the method's error to change the type", "first_layer": {"material": "Si0.96875Sn0.03125", "cell": "one special quasirandom structure of 32 atoms", "unstrained_a_by_Vegards_law_A": 5.466, "mean_strain_in_plane_percent": 0.37, "strain_along_growth_axis_percent": -0.32, "mean_tensile_stress_in_plane_GPa": 0.7, "mean_bond_lengths_A": {"Si–Si": 2.361, "Si–Sn": 2.521}, "band_gap_eV": {"HSE06": 0.998, "HSE06 with spin–orbit coupling": 0.982}, "HSE06_valleys_above_conduction_edge_eV": {"Δ": [0.08, 0.08, 0.0], "X": [0.19, 0.19, 0.11], "L": [1.03, 1.03, 1.03, 1.03], "Γ": [2.11]}, "splitting_of_top_two_valence_bands_from_its_parents_under_this_strain_eV": 0.035, "small_cells_own_highest_level_above_the_valence_edge_eV": -0.019, "structure_before_relaxing": {"cell_A": [[7.758, 0.0, 0.0], [0.0, 7.758, 0.0], [0.0, 0.0, 10.895]], "symbols": ["Si", "Si", "Si", "Si", "Si", "Si", "Si", "Si", "Si", "Si", "Si", "Si", "Si", "Si", "Si", "Si", "Si", "Si", "Si", "Si", "Si", "Si", "Si", "Si", "Si", "Si", "Si", "Si", "Si", "Sn", "Si", "Si"], "positions_A": [[0.0, 0.0, 0.681], [1.94, 0.0, 2.043], [1.94, 1.94, 3.405], [0.0, 1.94, 4.766], [0.0, 0.0, 6.128], [1.94, 0.0, 7.49], [1.94, 1.94, 8.852], [0.0, 1.94, 10.214], [0.0, 3.879, 0.681], [1.94, 3.879, 2.043], [1.94, 5.819, 3.405], [0.0, 5.819, 4.766], [0.0, 3.879, 6.128], [1.94, 3.879, 7.49], [1.94, 5.819, 8.852], [0.0, 5.819, 10.214], [3.879, 0.0, 0.681], [5.819, 0.0, 2.043], [5.819, 1.94, 3.405], [3.879, 1.94, 4.766], [3.879, 0.0, 6.128], [5.819, 0.0, 7.49], [5.819, 1.94, 8.852], [3.879, 1.94, 10.214], [3.879, 3.879, 0.681], [5.819, 3.879, 2.043], [5.819, 5.819, 3.405], [3.879, 5.819, 4.766], [3.879, 3.879, 6.128], [5.819, 3.879, 7.49], [5.819, 5.819, 8.852], [3.879, 5.819, 10.214]]}, "structure_after_relaxing": {"cell_A": [[7.758, 0.0, 0.0], [0.0, 7.758, 0.0], [0.0, 0.0, 10.897]], "symbols": ["Si", "Si", "Si", "Si", "Si", "Si", "Si", "Si", "Si", "Si", "Si", "Si", "Si", "Si", "Si", "Si", "Si", "Si", "Si", "Si", "Si", "Si", "Si", "Si", "Si", "Si", "Si", "Si", "Si", "Sn", "Si", "Si"], "positions_A": [[0.019, -0.0, 0.709], [1.94, -0.0, 2.043], [1.94, 1.92, 3.378], [0.019, 1.921, 4.74], [0.003, 0.0, 6.133], [1.94, 0.0, 7.492], [1.94, 1.937, 8.851], [0.019, 1.921, 10.244], [-0.0, 3.879, 0.682], [1.94, 3.879, 2.041], [1.94, 5.838, 3.378], [0.019, 5.838, 4.74], [0.115, 3.879, 6.03], [1.94, 3.879, 7.486], [1.94, 5.821, 8.851], [0.019, 5.838, 10.244], [3.86, -0.0, 0.709], [5.819, 0.0, 2.045], [5.819, 1.94, 3.405], [3.86, 1.921, 4.74], [3.877, 0.0, 6.133], [5.819, 0.0, 7.498], [5.819, 1.825, 8.953], [3.86, 1.921, 10.244], [3.88, 3.879, 0.682], [5.819, 3.879, 2.043], [5.819, 5.818, 3.405], [3.86, 5.838, 4.74], [3.765, 3.879, 6.03], [5.819, 3.879, 7.492], [5.819, 5.933, 8.953], [3.86, 5.838, 10.244]]}}, "second_layer": {"material": "Si0.78125Ge0.1875Sn0.03125", "cell": "one special quasirandom structure of 32 atoms", "unstrained_a_by_Vegards_law_A": 5.507, "mean_strain_in_plane_percent": -0.38, "strain_along_growth_axis_percent": 0.11, "mean_tensile_stress_in_plane_GPa": -0.5, "mean_bond_lengths_A": {"Ge–Ge": 2.439, "Ge–Sn": 2.557, "Si–Ge": 2.39, "Si–Si": 2.357, "Si–Sn": 2.517}, "band_gap_eV": {"HSE06": 1.012, "HSE06 with spin–orbit coupling": 0.964}, "HSE06_valleys_above_conduction_edge_eV": {"Δ": [0.0, 0.0, 0.02], "X": [0.12, 0.09, 0.07], "L": [0.78, 0.8, 0.78, 0.79], "Γ": [1.97]}, "splitting_of_top_two_valence_bands_from_its_parents_under_this_strain_eV": 0.031, "small_cells_own_highest_level_above_the_valence_edge_eV": 0.016, "structure_before_relaxing": {"cell_A": [[7.758, 0.0, 0.0], [0.0, 7.758, 0.0], [0.0, 0.0, 11.054]], "symbols": ["Si", "Si", "Si", "Ge", "Si", "Si", "Si", "Si", "Si", "Si", "Si", "Si", "Ge", "Si", "Si", "Si", "Si", "Si", "Si", "Ge", "Si", "Si", "Si", "Ge", "Si", "Sn", "Ge", "Si", "Si", "Ge", "Si", "Si"], "positions_A": [[0.0, 0.0, 0.691], [1.94, 0.0, 2.073], [1.94, 1.94, 3.454], [0.0, 1.94, 4.836], [0.0, 0.0, 6.218], [1.94, 0.0, 7.599], [1.94, 1.94, 8.981], [0.0, 1.94, 10.363], [0.0, 3.879, 0.691], [1.94, 3.879, 2.073], [1.94, 5.819, 3.454], [0.0, 5.819, 4.836], [0.0, 3.879, 6.218], [1.94, 3.879, 7.599], [1.94, 5.819, 8.981], [0.0, 5.819, 10.363], [3.879, 0.0, 0.691], [5.819, 0.0, 2.073], [5.819, 1.94, 3.454], [3.879, 1.94, 4.836], [3.879, 0.0, 6.218], [5.819, 0.0, 7.599], [5.819, 1.94, 8.981], [3.879, 1.94, 10.363], [3.879, 3.879, 0.691], [5.819, 3.879, 2.073], [5.819, 5.819, 3.454], [3.879, 5.819, 4.836], [3.879, 3.879, 6.218], [5.819, 3.879, 7.599], [5.819, 5.819, 8.981], [3.879, 5.819, 10.363]]}, "structure_after_relaxing": {"cell_A": [[7.758, 0.0, 0.0], [0.0, 7.758, 0.0], [0.0, 0.0, 11.026]], "symbols": ["Si", "Si", "Si", "Ge", "Si", "Si", "Si", "Si", "Si", "Si", "Si", "Si", "Ge", "Si", "Si", "Si", "Si", "Si", "Si", "Ge", "Si", "Si", "Si", "Ge", "Si", "Sn", "Ge", "Si", "Si", "Ge", "Si", "Si"], "positions_A": [[0.009, -0.0, 0.686], [1.94, -0.009, 2.057], [1.944, 1.931, 3.391], [0.025, 1.887, 4.823], [0.024, -0.027, 6.25], [1.938, -0.006, 7.59], [1.919, 1.918, 8.917], [0.026, 1.918, 10.308], [0.119, 3.881, 0.577], [1.935, 3.891, 2.054], [1.939, 5.829, 3.439], [0.047, 5.864, 4.846], [0.029, 3.902, 6.201], [1.96, 3.886, 7.609], [1.943, 5.844, 8.947], [0.023, 5.843, 10.314], [3.871, -0.024, 0.708], [5.818, 0.011, 2.046], [5.813, 1.824, 3.498], [3.853, 1.915, 4.846], [3.857, -0.023, 6.254], [5.822, -0.012, 7.589], [5.839, 1.912, 8.963], [3.854, 1.913, 10.315], [3.762, 3.907, 0.601], [5.825, 3.871, 2.042], [5.817, 5.936, 3.55], [3.831, 5.839, 4.868], [3.851, 3.898, 6.209], [5.797, 3.889, 7.607], [5.816, 5.846, 8.995], [3.856, 5.847, 10.32]]}}, "superlattice_before_relaxing": {"cell_A": [[7.758, 0.0, 0.0], [0.0, 7.758, 0.0], [0.0, 0.0, 32.885]], "symbols": ["Si", "Si", "Si", "Si", "Si", "Si", "Si", "Si", "Si", "Si", "Si", "Si", "Si", "Si", "Si", "Si", "Si", "Si", "Si", "Si", "Si", "Si", "Si", "Si", "Si", "Si", "Si", "Si", "Si", "Sn", "Si", "Si", "Si", "Si", "Si", "Si", "Si", "Si", "Si", "Si", "Si", "Si", "Si", "Si", "Si", "Si", "Si", "Si", "Si", "Si", "Si", "Ge", "Si", "Si", "Si", "Si", "Si", "Si", "Si", "Si", "Ge", "Si", "Si", "Si", "Si", "Si", "Si", "Ge", "Si", "Si", "Si", "Ge", "Si", "Sn", "Ge", "Si", "Si", "Ge", "Si", "Si", "Si", "Si", "Si", "Ge", "Si", "Si", "Si", "Si", "Si", "Si", "Si", "Ge", "Si", "Sn", "Ge", "Si"], "positions_A": [[0.019, 0.0, 0.709], [1.94, 0.0, 2.043], [1.94, 1.92, 3.378], [0.019, 1.921, 4.74], [0.003, 0.0, 6.133], [1.94, 0.0, 7.492], [1.94, 1.937, 8.851], [0.019, 1.921, 10.244], [7.758, 3.879, 0.682], [1.94, 3.879, 2.041], [1.94, 5.838, 3.378], [0.019, 5.838, 4.74], [0.115, 3.879, 6.03], [1.94, 3.879, 7.486], [1.94, 5.821, 8.851], [0.019, 5.838, 10.244], [3.86, 0.0, 0.709], [5.819, 0.0, 2.045], [5.819, 1.94, 3.405], [3.86, 1.921, 4.74], [3.877, 0.0, 6.133], [5.819, 0.0, 7.498], [5.819, 1.825, 8.953], [3.86, 1.921, 10.244], [3.88, 3.879, 0.682], [5.819, 3.879, 2.043], [5.819, 5.818, 3.405], [3.86, 5.838, 4.74], [3.765, 3.879, 6.03], [5.819, 3.879, 7.492], [5.819, 5.933, 8.953], [3.86, 5.838, 10.244], [0.019, 0.0, 11.606], [1.94, 0.0, 12.94], [1.94, 1.92, 14.275], [0.019, 1.921, 15.637], [7.758, 3.879, 11.579], [1.94, 3.879, 12.938], [1.94, 5.838, 14.275], [0.019, 5.838, 15.637], [3.86, 0.0, 11.606], [5.819, 0.0, 12.943], [5.819, 1.94, 14.302], [3.86, 1.921, 15.637], [3.88, 3.879, 11.579], [5.819, 3.879, 12.94], [5.819, 5.818, 14.302], [3.86, 5.838, 15.637], [0.009, 7.758, 17.032], [1.94, 7.749, 18.403], [1.944, 1.931, 19.737], [0.025, 1.887, 21.169], [0.024, 7.731, 22.596], [1.938, 7.753, 23.936], [1.919, 1.918, 25.263], [0.026, 1.918, 26.654], [0.119, 3.881, 16.923], [1.935, 3.891, 18.4], [1.939, 5.829, 19.785], [0.047, 5.864, 21.192], [0.029, 3.902, 22.547], [1.96, 3.886, 23.955], [1.943, 5.844, 25.292], [0.023, 5.843, 26.66], [3.871, 7.735, 17.053], [5.818, 0.011, 18.392], [5.813, 1.824, 19.844], [3.853, 1.915, 21.192], [3.857, 7.735, 22.6], [5.822, 7.746, 23.935], [5.839, 1.912, 25.308], [3.854, 1.913, 26.661], [3.762, 3.907, 16.947], [5.825, 3.871, 18.388], [5.817, 5.936, 19.895], [3.831, 5.839, 21.214], [3.851, 3.898, 22.555], [5.797, 3.889, 23.953], [5.816, 5.846, 25.341], [3.856, 5.847, 26.666], [0.009, 7.758, 28.059], [1.94, 7.749, 29.429], [1.944, 1.931, 30.763], [0.025, 1.887, 32.195], [0.119, 3.881, 27.949], [1.935, 3.891, 29.426], [1.939, 5.829, 30.811], [0.047, 5.864, 32.218], [3.871, 7.735, 28.08], [5.818, 0.011, 29.418], [5.813, 1.824, 30.87], [3.853, 1.915, 32.219], [3.762, 3.907, 27.973], [5.825, 3.871, 29.414], [5.817, 5.936, 30.922], [3.831, 5.839, 32.24]]}, "superlattice_after_relaxing": {"cell_A": [[7.758, 0.0, 0.0], [0.0, 7.758, 0.0], [0.0, 0.0, 32.885]], "symbols": ["Si", "Si", "Si", "Si", "Si", "Si", "Si", "Si", "Si", "Si", "Si", "Si", "Si", "Si", "Si", "Si", "Si", "Si", "Si", "Si", "Si", "Si", "Si", "Si", "Si", "Si", "Si", "Si", "Si", "Sn", "Si", "Si", "Si", "Si", "Si", "Si", "Si", "Si", "Si", "Si", "Si", "Si", "Si", "Si", "Si", "Si", "Si", "Si", "Si", "Si", "Si", "Ge", "Si", "Si", "Si", "Si", "Si", "Si", "Si", "Si", "Ge", "Si", "Si", "Si", "Si", "Si", "Si", "Ge", "Si", "Si", "Si", "Ge", "Si", "Sn", "Ge", "Si", "Si", "Ge", "Si", "Si", "Si", "Si", "Si", "Ge", "Si", "Si", "Si", "Si", "Si", "Si", "Si", "Ge", "Si", "Sn", "Ge", "Si"], "positions_A": [[0.024, -0.022, 0.718], [1.941, -0.003, 2.053], [1.94, 1.919, 3.384], [0.017, 1.92, 4.741], [0.001, 0.001, 6.136], [1.939, 0.001, 7.495], [1.94, 1.937, 8.854], [0.019, 1.921, 10.247], [7.763, 3.893, 0.693], [1.939, 3.879, 2.052], [1.94, 5.836, 3.387], [0.019, 5.837, 4.746], [0.114, 3.877, 6.034], [1.94, 3.879, 7.488], [1.94, 5.822, 8.854], [0.019, 5.839, 10.247], [3.856, -0.024, 0.715], [5.818, -0.009, 2.046], [5.818, 1.939, 3.4], [3.862, 1.919, 4.742], [3.877, 0.001, 6.137], [5.819, 0.0, 7.503], [5.819, 1.825, 8.957], [3.86, 1.921, 10.247], [3.874, 3.896, 0.692], [5.819, 3.884, 2.043], [5.818, 5.816, 3.412], [3.86, 5.838, 4.746], [3.765, 3.878, 6.034], [5.819, 3.879, 7.496], [5.819, 5.934, 8.957], [3.86, 5.839, 10.247], [0.019, 0.001, 11.609], [1.94, 0.003, 12.943], [1.94, 1.924, 14.276], [0.023, 1.924, 15.642], [7.758, 3.881, 11.581], [1.939, 3.881, 12.939], [1.938, 5.84, 14.275], [0.019, 5.839, 15.639], [3.86, 0.001, 11.61], [5.819, 0.003, 12.948], [5.818, 1.943, 14.31], [3.856, 1.928, 15.64], [3.88, 3.88, 11.582], [5.819, 3.879, 12.944], [5.819, 5.819, 14.303], [3.86, 5.838, 15.635], [0.004, 7.758, 17.033], [1.947, 7.752, 18.388], [1.946, 1.929, 19.732], [0.025, 1.885, 21.163], [0.024, 7.73, 22.592], [1.937, 7.752, 23.933], [1.92, 1.917, 25.259], [0.027, 1.916, 26.65], [0.12, 3.884, 16.934], [1.941, 3.889, 18.399], [1.944, 5.832, 19.777], [0.047, 5.865, 21.183], [0.03, 3.903, 22.541], [1.96, 3.887, 23.952], [1.943, 5.845, 25.289], [0.024, 5.844, 26.656], [3.875, 7.758, 17.022], [5.811, 0.013, 18.385], [5.811, 1.822, 19.841], [3.853, 1.914, 21.191], [3.857, 7.735, 22.599], [5.823, 7.746, 23.932], [5.839, 1.911, 25.306], [3.853, 1.911, 26.66], [3.76, 3.887, 16.934], [5.82, 3.867, 18.386], [5.813, 5.936, 19.889], [3.83, 5.84, 21.212], [3.85, 3.898, 22.553], [5.797, 3.89, 23.95], [5.816, 5.847, 25.339], [3.855, 5.849, 26.665], [0.011, 7.758, 28.056], [1.936, 7.747, 29.437], [1.939, 1.94, 30.76], [0.021, 1.917, 32.202], [0.12, 3.881, 27.941], [1.934, 3.892, 29.417], [1.932, 5.819, 30.815], [0.043, 5.833, 32.236], [3.869, 7.734, 28.084], [5.823, 0.008, 29.416], [5.819, 1.828, 30.859], [3.858, 1.92, 32.204], [3.762, 3.907, 27.967], [5.827, 3.872, 29.403], [5.825, 5.93, 30.916], [3.836, 5.832, 32.226]]}, "run_times": ["r²SCAN+rVV10 relaxation of a strained layer in VASP, 2 runs (32 atoms): 845 to 1,284 s each on 16 vCPUs (AMD EPYC, Intel Xeon).", "r²SCAN and HSE06 levels of a strained layer in VASP, 2 runs (32 atoms): 364 to 1,066 s each on 16 vCPUs (AMD EPYC, Intel Xeon).", "r²SCAN levels of a strained layer, without and with spin–orbit coupling, in VASP, 2 runs (32 atoms): 215 to 447 s each on 16 vCPUs (AMD EPYC, Intel Xeon).", "r²SCAN relaxation of the superlattice in VASP (96 atoms): 320 s on 60 vCPUs (AMD EPYC)."]}